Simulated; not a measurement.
{"step": "Ta(NH)I2* → Ta(NH)I* + I*", "face": "ε-TaN(10-11)", "about": "Part of a network of reactions for the thermal atomic layer deposition of TaN on itself. The slab was cut from the crystal at rev-vdW-DF2's lattice (a = 5.210, c = 2.913 Å), and is 9.2 Å thick, with its lowest 58% of atoms held and N outermost. In rev-vdW-DF2 it had the lowest surface energy of 12 endings with the film's own formula, of 4 low-index faces that aren't polar, each in its smallest cell. In rev-vdW-DF2's tests of this slab with Cl, CO and an adatom, a finer k-mesh than the energies' moved an energy of adsorption by up to 0.02 eV (0.7%), a wider cell (where the site was the same) by 0.006 eV (0.3%), and more held layers by 0.03 eV (1.1%), where the percentages are of those energies' mean size. Vibrations are taken on a rigid slab, so by the reduced mass the stretch of a bond to one of its N, other than H's, can be a quarter or more too low. The film is taken to be this form of the crystal, though it may grow in another, or be amorphous.", "method": "Plane-wave PAW DFT in our DFT code. rev-vdW-DF2 made the structures and vibrations, from starts that learned potentials proposed, and r²SCAN+rVV10, optB88-vdW and RPBE are single points on those structures. optB88-vdW is close kin to rev-vdW-DF2, so their agreement shows little, and RPBE has no dispersion, so it binds large fragments too weakly. A star marks what is adsorbed. Each fragment is alone in its cell on a clean face, where a film that grows is crowded and rough. Energies are electronic, with no zero-point energy unless they say so. The slab is Ta48N48, with its lowest 56 atoms held, in a cell of 1.12 nm² by 27.5 Å, with a dipole correction. Its k-mesh is 2×2 shifted for structures and 3×3 shifted for energies, which are extrapolated from a Gaussian smearing of 0.2 eV. Each energy had a search for lower electronic states. rev-vdW-DF2's also tested for a magnet, and the other methods have spin only where it found one. Wavenumbers are with the slab held still, so by the reduced mass the stretch of a bond to one of its atoms is too low, by up to about half where that atom is much the lighter. Reactants and products are each at their lowest found, and apart, from runs that aren't among those timed here. Atoms count as bonded within 1.22 times the sum of their covalent radii plus 0.1 Å, and hollows of different stacking aren't told apart.", "search": "The learned potential PET-MAD began 18 scans and 40 guesses with the bonds half made, and refined the lowest, which it also tried at 24 other places. Another learned potential climbed from 32 copies of the lowest tops. DFT tried 2 of the lowest paths, and a lower one may exist. Moves between sites and conformers are taken to be faster than the step. One calculator jumped between all these structures, which is the likely cause of any warning on its trajectory's energy.", "known_errors": ["Against 15 barriers of small molecules on Ru, Rh, Ir and NiAl, derived from measurements (three are those of functionals that match molecular beams, one of them RPBE), the mean absolute error was 0.41 eV (46% of the mean size) in rev-vdW-DF2, 0.50 (55%) in r²SCAN+rVV10, 0.35 (39%) in optB88-vdW and 0.16 (18%) in RPBE. On average rev-vdW-DF2 put the 7 from the gas 0.56 eV (77%) too low, the 5 splittings on the surface 0.29 eV (31%) too low and the 3 recombinations 0.28 eV (22%) too high. In rev-vdW-DF2, 29 differences between them of over 0.2 eV (0.87 on average) were 58% off, and 86% had the right sign. So rev-vdW-DF2 missed our pass mark (0.2 eV and 25%, with differences under 50% off and 85% right in sign). RPBE met it. Trends between faces are barely tested. No measured case had a halogen, a precursor or a large ligand, or was on Mo or a silicide.", "In all 26 whole reactions that were checked against tabulated enthalpies (of metal halides, carbonyls and RuO₄), all four methods put the way from the gaseous precursor to the film too far uphill, by a mean 1.6 to 1.9 eV a molecule (47% to 57% of the mean size). Their spread doesn't show this error, and how it's shared among the steps is unknown.", "A random 162 steps were searched again on PET-MAD alone, about three times as hard and from another seed. In rev-vdW-DF2 its top was over 0.1 eV lower (about 14% of a typical barrier) in 24, and that much higher in 11. Only 10 of the lower ones were converged saddles that lead to the products, and those were at most 0.5 eV lower.", "As a test of the program alone, VASP made r²SCAN+rVV10 single points on the same structures for 1099 steps of smaller fragments without spin. Its barriers differed from our DFT code's by a mean 0.004 eV (0.6% of their mean size), and by at most 0.03."], "outcome": "The top is a saddle that was converged on DFT's forces, with a negative curvature along its mode. DFT relaxations from its two sides gave the structures before and after it. Those could stop at 0.05 eV/Å, so either may be a shelf and no true minimum.", "top_above_the_reactants_eV": {"rev-vdW-DF2": 0.23, "r²SCAN+rVV10": 0.29, "optB88-vdW": 0.28, "RPBE": 0.51, "range": "0.28 eV, 85% of their mean size (0.06 eV without RPBE)"}, "reaction_energy_eV": {"rev-vdW-DF2": -0.1, "r²SCAN+rVV10": -0.11, "optB88-vdW": -0.1, "RPBE": -0.26, "range": "0.16 eV, 112% of their mean size (0.01 eV without RPBE)", "signs": "agree"}, "rates": {"about": "By transition-state theory, at kT/h over the highest in free energy of the top and the two sides, with no tunnelling, diffusion or count of equivalent paths. Where two fragments meet, a constant is per site, and is to be multiplied by both coverages. The adsorbate's atoms vibrate harmonically on a rigid slab, with imaginary modes and those under 50 cm⁻¹ raised to that, which understates the entropy of what is loosely bound.", "°C": [200, 300, 400], "forward": {"rev-vdW-DF2_zero_point_change_to_the_top_eV": -0.01, "rev-vdW-DF2_prefactor_over_the_top_at_300_°C_per_s": "1.7e+12", "log10_rate_constant_per_s": {"rev-vdW-DF2": [9.9, 10.3, 10.6], "r²SCAN+rVV10": [9.2, 9.7, 10.1], "optB88-vdW": [9.3, 9.8, 10.2], "RPBE": [6.9, 7.8, 8.5], "range": [3.0, 2.5, 2.1], "range_without_RPBE": [0.7, 0.6, 0.5]}}, "backward": {"rev-vdW-DF2_zero_point_change_to_the_top_eV": -0.01, "rev-vdW-DF2_prefactor_over_the_top_at_300_°C_per_s": "2.0e+12", "log10_rate_constant_per_s": {"rev-vdW-DF2": [9.0, 9.6, 10.0], "r²SCAN+rVV10": [8.1, 8.9, 9.4], "optB88-vdW": [8.4, 9.1, 9.6], "RPBE": [4.3, 5.7, 6.7], "range": [4.7, 3.9, 3.3], "range_without_RPBE": [0.9, 0.7, 0.6]}}}, "in_rev-vdW-DF2": {"apart": {"Ta(NH)I2*": "Ta to 1 N and 4 Ta; I to 1 Ta; N to 2 Ta", "Ta(NH)I*": "Ta to 1 N and 4 Ta; N to 2 Ta", "I*": "I to 2 Ta"}, "along_the_path": {"before": {"eV_against_the_top_on_the_structures_mesh": -0.09, "parting_Ta1–I3_Å": 2.86, "bonded": "Ta to 2 N and 4 Ta; I to 1 Ta (×2); N to 2 Ta"}, "top": {"eV_against_the_top_on_the_structures_mesh": 0.0, "parting_Ta1–I3_Å": 3.33, "bonded": "Ta to 2 N and 4 Ta; I to 1 Ta; I to 2 Ta; N to 2 Ta"}, "after": {"eV_against_the_top_on_the_structures_mesh": -0.2, "parting_Ta1–I3_Å": 4.13, "bonded": "Ta to 2 N and 4 Ta; I to 1 Ta; I to 2 Ta; N to 1 Ta"}}, "at_the_top": {"bonds_to_the_slab_Å": {"Ta1–N(s)": [2.01, 2.07], "Ta1–Ta(s)": [2.67, 3.15, 3.26, 3.29], "I2–Ta(s)": [3.0], "I3–Ta(s)": [2.93, 3.47], "N4–Ta(s)": [2.12, 2.46]}, "own_bonds_Å": {"Ta1–I2": 2.87, "Ta1–I3": 3.33, "Ta1–N4": 2.08, "N4–H5": 1.02}, "bader_charge_e": -0.46, "bader_charges_e": {"Ta1": 1.69, "I2": -0.54, "I3": -0.54, "N4": -1.44, "H5": 0.37}, "work_function_eV": {"clean": 4.28, "with_it": 3.96}, "d_band_centre_of_the_bonded_atoms_when_clean_eV": 0.89, "largest_move_of_a_slab_atom_Å": 0.32, "wavenumbers_cm-1": "42i 38 47 65 89 103 127 147 188 233 483 524 668 736 3396", "structure_Å": "Ta1 0.00 0.00 0.98; I2 -2.27 1.23 2.23; I3 1.93 2.61 1.73; N4 1.67 -1.23 0.93; H5 2.04 -1.76 1.73; Ta(s) -1.30 -0.13 -1.35; Ta(s) 0.67 -2.71 -0.75; Ta(s) 0.59 2.48 -0.87; N(s) 0.78 0.44 -0.89; Ta(s) 2.90 -0.25 -0.49; N(s) -0.97 -1.60 0.25; Ta(s) -2.47 2.47 -0.49; Ta(s) 2.88 5.06 -0.54"}}, "run_times": ["a search for a fragment's poses with the learned potential PET-MAD (101 atoms): 845 s on 16 vCPUs (Intel Xeon).", "a search for a step's saddles with the learned potential PET-MAD (101 atoms): 1,270 s on 16 vCPUs (Intel Xeon).", "rev-vdW-DF2 search for a saddle and its ends in our DFT code, with the learned potential PET-MAD choosing the steps (101 atoms): 2,518 s on 16 vCPUs (Intel Xeon).", "rev-vdW-DF2 relaxation of a slab in our DFT code (96 atoms): 72 s on 16 vCPUs (AMD EPYC).", "rev-vdW-DF2 single point on a slab in our DFT code, with a search for lower electronic states, 3 runs (96 to 101 atoms): 88 to 923 s each on 16 vCPUs (AMD EPYC, Intel Xeon).", "r²SCAN+rVV10 single point on a slab in our DFT code, with a search for lower electronic states, 2 runs (96 to 101 atoms): 280 to 482 s each on 16 vCPUs (AMD EPYC).", "optB88-vdW single point on a slab in our DFT code, with a search for lower electronic states, 2 runs (96 to 101 atoms): 88 to 127 s each on 16 vCPUs (AMD EPYC, Intel Xeon).", "RPBE single point on a slab in our DFT code, with a search for lower electronic states, 2 runs (96 to 101 atoms): 97 to 103 s each on 16 vCPUs (AMD EPYC, Intel Xeon).", "searches for saddles and their ends with a learned potential, and not DFT (101 atoms): 19 s on one shared H100.", "rev-vdW-DF2 force constants of an adsorbate by finite differences in our DFT code (101 atoms): 845 s on 16 vCPUs (AMD EPYC)."]}